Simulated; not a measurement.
{"formula": "C2H7O2N3", "space_group": "P-1", "property": "refractive index and optical absorption", "method": {"name": "r²SCAN+rVV10 by independent particles, moved to HSE06's gap, without excitons, local fields, phonons or spin–orbit coupling", "program": "dft", "known_error": "In our tests on three crystals of molecules or rare-gas atoms the refractive index was 6 to 9% too high, partly because their relaxed cells are denser than the measured ones."}, "notes": ["Local fields, which are strong in a molecule or a molecular ion, would lower the index most along its bonds, and can halve the birefringence, though they hardly changed a carbonate's.", "The onsets rest on HSE06's gap, which is too narrow in such crystals, and leave out excitons, which lower a real edge and so take back much of that error, or reverse it. In our two tests, that gap lay 0.3 and 0.4 eV above the measured edge of absorption.", "Coordinates of k are in the reciprocal axes of the conventional cell.", "The remaining notes are on the crystal's structure and ground state.", "In a crystal of molecules, the gap in r²SCAN+rVV10 was typically 35 to 45% narrower than by G₀W₀ in our tests."], "structure": {"cell": {"a": 4.235, "b": 6.258, "c": 8.407, "alpha": 106.53, "beta": 93.26, "gamma": 95.53}, "sites": [["C", "2i", 0.0546, 0.3334, 0.3093], ["C", "2i", 0.0997, 0.8782, 0.6607], ["H", "2i", 0.0077, 0.7803, 0.9493], ["H", "2i", 0.0764, 0.0077, 0.3476], ["H", "2i", 0.1117, 0.5422, 0.6844], ["H", "2i", 0.2006, 0.8342, 0.5399], ["H", "2i", 0.2557, 0.408, 0.4014], ["H", "2i", 0.2672, 0.4382, 0.1238], ["H", "2i", 0.3527, 0.1801, 0.1313], ["O", "2i", 0.3108, 0.7133, 0.098], ["O", "2i", 0.3968, 0.2602, 0.6724], ["N", "2i", 0.1765, 0.2871, 0.1421], ["N", "2i", 0.3446, 0.9854, 0.7954], ["N", "2i", 0.4719, 0.1767, 0.7868]], "relaxed_in": "r²SCAN+rVV10", "starting_structure": "a measured one from the Crystallography Open Database"}, "values": {"refractive_index_at_long_wavelengths": 1.69, "electronic_permittivity": 2.84, "refractive_index_at_589_nm": 1.71, "refractive_index_at_589_nm_by_polarisation": {"at 40° from a": 1.53, "at 35° from c": 1.75, "at 27° from b": 1.84}, "birefringence_at_long_wavelengths": 0.279, "birefringence_at_589_nm": 0.313, "abbe_number": 36, "onset_of_direct_absorption_at_1_per_μm_eV": 5.1, "onset_above_band_gap_eV": 0.06, "onset_of_direct_absorption_at_10_per_μm_eV": 5.33, "direct_absorption_at_589_nm_per_μm": 0, "efficiency_of_an_ideal_solar_cell_0.5_μm_thick_by_direct_absorption_percent": 0.0}, "ground_state": {"method": "r²SCAN+rVV10", "program": "dft", "energy_above_hull_meV_per_atom": 371, "magnetic_order": "none"}, "notes_on_the_results": {"notes": ["Every transition is moved up by 1.07 eV, which makes the least direct gap 5.09 eV, as in HSE06. The band gap in HSE06 is 5.05 eV, and without phonons nothing is absorbed between the two.", "The transition across r²SCAN+rVV10's least direct gap, at the zone-boundary point k = (0.5, −0.5, 0), is forbidden or nearly so: its Kane energy 2|p|²/m is under 0.01 eV. The first transition at that point whose mean Kane energy is 1 eV or more lies 0.42 eV higher.", "Some polarisation reaches 1 per μm at 5.09 eV, and at 5.55 eV all of them do, a spread of 0.46 eV. The first polarisation lies at 39° from b and the last at 33° from a, 90° apart.", "Up to 12 eV, the mean ε₂, smoothed by 0.1 eV, has peaks of 4.2 at 5.8 eV and 2.9 at 6.8 eV.", "The remaining notes are on the crystal's structure and ground state.", "Its volume ends 5% smaller than in the measured structure from which it began. The calculation leaves out thermal and zero-point expansion."]}, "run_times": {"this_property": ["HSE06 single point with band energies (28 atoms, 30 k-points, bands at 7 k-points): 13 s on 16 vCPUs (AMD EPYC).", "r²SCAN+rVV10 single point with independent-particle optics (28 atoms, 96 k-points, 48-point k-mesh for the optics, 101 bands, k·p interpolation between the k-points): 23 s on 16 vCPUs (AMD EPYC).", "r²SCAN+rVV10 single point with independent-particle optics (28 atoms, 96 k-points, 1 k-point for the optics, 40 empty bands): 14 s on 16 vCPUs (AMD EPYC).", "Together these used 13 vCPU-minutes."]}}